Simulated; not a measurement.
{"formula": "SnNb(PO4)3", "space_group": "R3c", "property": "refractive index and optical absorption", "method": {"name": "r²SCAN by independent particles, moved to HSE06's gap, without excitons, local fields, phonons or spin–orbit coupling", "program": "dft", "known_error": "In our tests on 54 crystals with direct gaps over 1.2 eV, it missed the refractive index measured below the gap by 3% on average, while Abbe numbers were about a quarter too high, and absorption near the edge was often only half the measured."}, "notes": ["The onsets share the error of HSE06's gap. In our tests on 35 oxides of early transition metals to which it gave over 4 eV, HSE06's gap was always wider than the measured one, mostly an edge of absorption, by 1.0 eV on average.", "The remaining notes are on the crystal's structure and ground state.", "In a wide-gap oxide of Ti, V, Nb, Ta, Mo or W, the gap in r²SCAN is typically 0 to 15% below the measured edge of absorption, by our tests."], "structure": {"cell": {"a": 8.679, "c": 22.461}, "sites": [["Sn", "6a", 0, 0, -0.0006], ["Nb", "6a", 0, 0, 0.2125], ["P", "18b", 0.0028, 0.2862, 0.1044], ["O", "18b", 0.0368, 0.2013, 0.7609], ["O", "18b", 0.0392, 0.209, 0.0493], ["O", "18b", 0.1575, 0.4716, 0.1132], ["O", "18b", 0.1666, 0.4689, 0.8259]], "relaxed_in": "r²SCAN", "starting_structure": "a calculated one from the Materials Project"}, "values": {"refractive_index_at_long_wavelengths": 1.7, "electronic_permittivity": 2.9, "refractive_index_at_589_nm": 1.74, "refractive_index_at_589_nm_by_polarisation": {"across c": 1.74, "along c": 1.73}, "birefringence_at_long_wavelengths": 0.011, "birefringence_at_589_nm": 0.013, "abbe_number": 29, "onset_of_direct_absorption_at_1_per_μm_eV": 4.81, "onset_above_band_gap_eV": 0.11, "onset_of_direct_absorption_at_10_per_μm_eV": 5.11, "direct_absorption_at_589_nm_per_μm": 0, "efficiency_of_an_ideal_solar_cell_0.5_μm_thick_by_direct_absorption_percent": 0.0}, "ground_state": {"method": "r²SCAN", "program": "dft", "energy_above_hull_meV_per_atom": 0, "magnetic_order": "none"}, "notes_on_the_results": {"notes": ["Every transition is moved up by 1.11 eV, which makes the least direct gap 4.75 eV, as in HSE06. The band gap in HSE06 is 4.71 eV, and without phonons nothing is absorbed between the two.", "The transition across r²SCAN's least direct gap, at Γ, is weak: its Kane energy 2|p|²/m is 0.10 eV, as a mean over polarisations (0.15 across c and 0.00 along c). That is summed over the 3 transitions within about 0.03 eV of the lowest. The first transition at that point whose mean Kane energy is 1 eV or more lies 0.64 eV higher.", "Up to 12 eV, the mean ε₂, smoothed, has peaks of 5.0 at 5.6 eV and 1.5 at 7.0 eV."]}, "run_times": {"this_property": ["HSE06 single point with band energies (34 atoms, 16 k-points, bands at 2 k-points): 58 s on 16 vCPUs (AMD EPYC).", "r²SCAN single point with independent-particle optics, 2 runs (34 atoms, 50 k-points): 73 s (1 k-point for the optics, 69 empty bands) and 15 min (114 empty bands) on 4 vCPUs (AMD EPYC).", "Together these used 80 vCPU-minutes."]}}